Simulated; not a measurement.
{"formula": "Na2Ca3PaS6", "space_group": "C2/m", "property": "band gap", "method": {"name": "HSE06, without phonons or spin–orbit coupling", "program": "dft", "known_error": "We have no test on such magnets, and in our tests on four magnetic dioxides of actinides HSE06 missed the measured gap by 0.3 eV on average."}, "notes": ["The least direct gap is taken within one spin.", "Spin–orbit coupling, which is left out, splits a partly filled f shell, and may change this gap markedly.", "Coordinates of k are in the reciprocal axes of the conventional cell.", "The remaining notes are on the crystal's structure and ground state.", "Few compounds of Pa have been made, so a missing competing phase is likelier than usual.", "A partly filled 5f shell has several states in r²SCAN, and a calculation can end in one that is up to 0.1 eV per atom above the lowest, with another gap and another ranking of the magnetic orders.", "r²SCAN puts the filled 5f levels of protactinium too high and the empty ones too low, so the real gap may be much wider than r²SCAN's.", "r²SCAN can choose the wrong magnetic order, or give one to a crystal that really has none."], "caution": "The crystal's structure or ground state is in some doubt; see the notes after the results.", "values": {"band_gap_eV": 2.17, "gap_type": "indirect, but nearly direct", "valence_top_at": "Γ", "conduction_bottom_at": "zone-boundary point k = (0, 1, 0)", "least_direct_gap_eV": 2.19, "least_direct_gap_at": "zone-boundary point k = (0, 1, 0)", "band_gap_with_spin_orbit_eV": null}, "structure": {"cell": {"a": 6.997, "b": 12.094, "c": 6.961, "beta": 109.59}, "sites": [["Na", "4g", 0, 0.1658, 0], ["Ca", "2c", 0, 0, 0.5], ["Ca", "4h", 0, 0.33, 0.5], ["Pa", "2b", 0, 0.5, 0], ["S", "4i", 0.2662, 0, 0.2479], ["S", "8j", 0.243, 0.3407, 0.2519]], "relaxed_in": "r²SCAN", "starting_structure": "a calculated one from the Alexandria database"}, "ground_state": {"method": "r²SCAN", "program": "dft", "energy_above_hull_meV_per_atom": 8, "band_gap_eV": 0.84, "band_gap_with_spin_orbit_eV": 0.69, "magnetic_order": "ferromagnetic", "kind_of_order_is_decided_in_this_method": false}, "notes_on_the_results": {"notes": ["Both edges belong to the majority spin.", "HSE06 with spin–orbit coupling isn't set up here for magnets. The change that the coupling makes in r²SCAN would leave a gap of 2.02 eV, but what it does to this partly filled shell there needn't hold in HSE06.", "The remaining notes are on the crystal's structure and ground state.", "The ground state's moments on protactinium are the spins alone, without the orbital moments that spin–orbit coupling brings. The real moments on protactinium, and their order, may be quite different, or they may vanish.", "The magnetic order is undecided, since the lowest states are too close to rank with confidence.", "The gap depends on the order: in r²SCAN and on the same k-points, another state, with opposed spins and no net moment, has a gap that is 0.09 eV wider."]}, "run_times": {"this_property": ["HSE06 single point with band energies, 2 runs (12 atoms, 3×3×3 k-mesh, bands at 5 k-points, spin-polarised): 3.2 to 3.9 min each on 16 vCPUs (Intel Xeon).", "PBEsol+U single point, 2 runs (12 atoms, 12 k-points, spin-polarised): 20 to 23 s each on 4 vCPUs (Intel Xeon).", "PBEsol+U search for the lowest filling of the orbitals (12 atoms, 12 k-points, spin-polarised, light settings): 14 s on 4 vCPUs (Intel Xeon).", "Together these used 1.9 vCPU-hours."]}}